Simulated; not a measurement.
{"formula": "YAu8Al2", "space_group": "C2/m", "property": "Bader charges", "method": {"name": "r²SCAN, with Bader's analysis of the density", "program": "our DFT code", "known_error": "In our tests on over 100 crystals, our DFT code's and VASP's mean charges of an element differed by 0.01 e in the median, and by about 0.3 e at most, in perchlorates, where our DFT code's match a calculation with all the electrons."}, "notes": ["Sites are numbered by element in the order of the structure's list, and are given only where an element's atoms differ by 0.05 e or more.", "A Bader charge is not an oxidation state: in a salt it's usually smaller, and in an alloy it also counts how the atoms share the space.", "Our own script averages the atoms' charges, and gives any maximum of the density on a bond between two like atoms of a non-metal or metalloid to those atoms.", "Electrons between the atoms, as in an electride, count as an atom's unless the density has a maximum there.", "The values leave out spin–orbit coupling."], "structure": {"cell": {"a": 14.01, "b": 4.244, "c": 7.574, "beta": 117.19}, "sites": [["Y", "2a", 0, 0, 0], ["Au", "4i", 0.1012, 0, 0.4707], ["Au", "4i", 0.1853, 0, 0.8961], ["Au", "4i", 0.3344, 0, 0.7071], ["Au", "4i", 0.4584, 0, 0.2643], ["Al", "4i", 0.2782, 0, 0.2965]], "relaxed_in": "r²SCAN", "starting_structure": "a calculated one from the Alexandria database"}, "values": {"mean_charges_e": {"Y": 1.89, "Au": -0.7, "Al": 1.87}, "charges_of_unlike_sites_e": {"Au1": -0.51, "Au2": -0.7, "Au3": -1.07, "Au4": -0.54}, "mean_basin_volumes_Å3": {"Y": 14.7, "Au": 21.5, "Al": 6.9}}, "ground_state": {"method": "r²SCAN", "program": "our DFT code", "energy_above_hull_meV_per_atom": 40, "magnetic_order": "none"}, "run_times": {"this_property": ["Our DFT code, r²SCAN single point with Bader charges (11 atoms, 480 k-points): 21 s on 16 vCPUs (Intel Xeon)."]}}